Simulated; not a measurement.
{"formula": "CaLaPtZn", "space_group": "Amm2", "property": "electron–phonon coupling and superconductivity", "method": {"name": "An attempt at harmonic phonons and their coupling to the electrons by linear response in r²SCAN, without spin–orbit coupling, and then at the isotropic Eliashberg equations, with an assumed μ* of 0.13, the conventional value (arXiv:cond-mat/9604124), which we take at the phonons' root mean square energy", "program": "dft"}, "notes": ["The DFT code relaxed the crystal again in r²SCAN, where its volume is the same. Linear response gave its harmonic phonons and their coupling to the electrons, on a mesh that stands for a supercell 12 Å wide. The electrons' smearing of 0.4 eV, with which the phonons were calculated, can hide a weak charge-density wave. For the sums over the Fermi surface, the phonons and their coupling were interpolated onto a much denser mesh.", "Spin–orbit coupling is left out, which may matter with Pt."], "caution": "Some of these results are doubtful; see the notes after them.", "structure": {"cell": {"a": 4.216, "b": 4.14, "c": 11.612}, "sites": [["Ca", "2a", 0, 0, 0], ["La", "2b", 0.5, 0, 0.2808], ["Pt", "2a", 0, 0, 0.7212], ["Zn", "2b", 0.5, 0, 0.5735]], "relaxed_in": "r²SCAN", "starting_structure": "a calculated one from the Alexandria database"}, "values": {"electron_phonon_coupling_lambda": null, "superconducting_temperature_K": null}, "ground_state": {"method": "r²SCAN", "program": "dft", "energy_above_hull_meV_per_atom": 16, "magnetic_order": "none"}, "notes_on_the_results": {"notes": ["No value is given. Its Fermi surface has features that are too fine for the mesh. There were 3 runs, in which the phonons' mesh, the k-points and the Fermi surface's mesh stood for supercells of the following widths. At 12, 35 and 93 Å, the Fermi surface wasn't well resolved, and λ was 0.56. At 12, 35 and 139 Å, the same happened. At 12, 35 and 186 Å, the same happened. No larger mesh was tried, by our limits on a calculation's memory and time.", "The run's numbers follow all the same. They may be far off.", "Coupling: λ = 0.56, with 0.55 states per eV per atom at r²SCAN's Fermi level. The phonons that couple have a logarithmic mean of 8.3 meV and a root mean square of 11.1 meV, so λ⟨ω²⟩ = 69 meV². That product goes inversely as the mass of the atoms that move, so it weighs light atoms most, and compares the strength of scattering only between crystals of like masses. The highest phonon is 23.6 meV.", "Phonons under 8.4 meV give half of λ. By wavevector, the 27% of the zone that couples most strongly gives half. The three lowest of the 12 branches give 54%. By the atoms that move, Ca gives 0.07, La gives 0.14, Pt gives 0.25 and Zn gives 0.10.", "Transition: the isotropic Eliashberg equations give 1.0 K with an assumed repulsion of μ* = 0.13 at the phonons' root mean square energy, 1.6 K with 0.10 and 0.60 K with 0.16. McMillan's formula gives 1.2 K, and Allen and Dynes's 1.2 K.", "The anisotropic equations, which let the gap vary over the Fermi surface as it can in a clean crystal, and follow the density of states away from the Fermi level, give 1.6 K. At a quarter of that temperature, the middle 90% of the states at the Fermi level have gaps of 0.08 to 0.28 meV, a spread of 102% of their mean.", "The coupling makes the electrons 1 + λ = 1.56 times as heavy, and with that their heat capacity over the temperature is γ = 8.10 mJ/(mol K²) per formula unit. The bands alone give a plasma energy of E = 3.1 eV and a Fermi speed of v = 0.41 × 10⁶ m/s, in the mean over directions. Without defects, the London penetration depth is then ħc√(1 + λ)/E = 80 nm. Mitrović's fit gives a superconducting gap of Δ = 0.156 meV for the isotropic transition, and so a coherence length of ħv/(πΔ(1 + λ)) = 354 nm.", "With an eighth of the points on the mesh for the Fermi surface, λ comes out within 1%, and the transition within 0.1 K. The density of states on the mesh for the Fermi surface is 10% above the converged one, so λ is probably about as much too high. The figure that is given for the states at the Fermi level is the converged one, and not the mesh's. These numbers are from the run at 12, 35 and 186 Å. The phonons were calculated directly at none of the wavevectors that would double the primitive cell, so an instability there could be missed."], "on_the_method": {"known_error": "In our tests on 39 superconductors it gave 0.3 to 5.5 times the measured transition temperature, and typically 1.3 times, on 20 its λ was typically 1.5 times the value inferred from experiment, and a few metals that hardly superconduct, or don't, got transitions of up to 12 K. Those runs had passed the checks that this one failed."}}, "run_times": {"this_property": ["r²SCAN single point (4 atoms, 120 k-points): 8 s on 4 vCPUs (Intel Xeon).", "r²SCAN relaxation (4 atoms, 420 k-points, 4 steps): 21 s on 4 vCPUs (Intel Xeon).", "r²SCAN relaxation (4 atoms, 2,112 k-points, 4 steps): 22 s on 16 vCPUs (Intel Xeon).", "r²SCAN DFPT electron–phonon coupling with its ground state, Boltzmann resistivity and Eliashberg equations (4 atoms, 405 k-points, 15-point q-mesh, 7,680-point fine k- and q-mesh): 62 min on 16 vCPUs (Intel Xeon).", "r²SCAN DFPT electron–phonon coupling with its ground state, Boltzmann resistivity and Eliashberg equations, 2 runs (4 atoms, 405 k-points, 15-point q-mesh): 49 min (25,920-point fine k- and q-mesh) and 61 min (61,440-point fine k- and q-mesh) on 60 vCPUs (Intel Xeon).", "Together these used 127 vCPU-hours."]}}